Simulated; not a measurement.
{"formula": "Ba2SrO3", "space_group": "Immm", "property": "point defect", "of": {"defect": "interstitial H"}, "method": {"name": "DD-RSH-CAM supercell at one k-point, with the atoms held where r²SCAN left them after a search in PBEsol, and corrected for its size", "program": "VASP 6.6.1, with our DFT code for the band gap and the permittivities, and pydefect 0.10.1 for the correction", "known_error": "Hydrogen's levels were 0.13 eV from measured ones on average in eight semiconductors, though in wide gaps it came out deep where a shallow state is also seen."}, "notes": ["Charges from +1 to −1 were calculated, in a supercell of 54 atoms whose images lie 11.4 Å apart. There, at one mean-value k-point, away from Γ, VASP relaxed twelve defect structures with PBEsol, and then, with r²SCAN, the best at each charge that the defect held. A relaxation stops, often at its first step in the second functional, once it is predicted to gain under 4 meV more in the first or 8 meV in the second, and that gain is counted. One that runs out of steps may have up to 50 meV left. The size correction (after Kumagai and Oba) uses a static permittivity of 35 to 44 by axis.", "Only its likeliest places were calculated, so a lower one may have been missed. Only the nearest neighbours are listed, so longer bonds may be left out.", "In our tests on nine oxides of Zn, Cd or main-group metals, DD-RSH-CAM's gap was always wider than the measured one, by 0.7 eV on average. So this gap may be too wide, and levels may lie nearer one edge or both than is given.", "The remaining notes are on the crystal's structure and ground state.", "The gap in r²SCAN is typically 20 to 30% too narrow, by our tests."], "caution": "Some of these results are doubtful; see the notes after them.", "structure": {"cell": {"a": 3.813, "b": 5.417, "c": 11.556}, "sites": [["Ba", "4i", 0, 0, 0.3346], ["Sr", "2a", 0, 0, 0], ["O", "2d", 0.5, 0, 0.5], ["O", "4j", 0.5, 0, 0.154]], "relaxed_in": "r²SCAN", "starting_structure": "a calculated one from the Alexandria database"}, "values": {"host_band_gap_eV": 4.89, "stable_charges": [1, -1], "transition_levels": [{"charges": "+1/-1", "above_valence_band_eV": 3.87, "below_conduction_band_eV": 1.02}]}, "ground_state": {"method": "r²SCAN", "program": "our DFT code", "energy_above_hull_meV_per_atom": 21, "magnetic_order": "none"}, "notes_on_the_results": {"notes": ["VASP then ran DD-RSH-CAM on three of the defect's structures and on the perfect cell, with the atoms held. Those are the states that were stable in r²SCAN or might become so, and the hybrid hasn't tested any other charge. The valence-band top is the perfect cell's highest level, moved by r²SCAN's step from its k-point to the true top, and the gap of 4.9 eV is DD-RSH-CAM's by our DFT code. DD-RSH-CAM's share of exact exchange falls from 100% at short range to 26% at long range, which is the inverse of the crystal's electronic permittivity, and is half way between at 0.4 Å.", "As the Fermi level rises through the gap, the defect's charge goes from +1 to −1. (+1/−1) lies 3.87 eV above the valence-band top and 1.02 eV below the conduction-band bottom. It takes more than one electron at once (negative U), and there the charge 0 lies 1.02 eV higher by a hydrogen-like estimate.", "Counting from the valence-band top, the study from r²SCAN's energies, in HSE06's gap of 3.5 eV, has (+1/−1) at 2.78 eV. That puts (+1/−1) 0.77 eV below HSE06's conduction-band bottom.", "At a charge of +1, it has 1 O at 0.96 Å. At a charge of −1, it has 1 Sr at 2.25 Å, 3 Ba at 2.35 Å and 4 O at 2.56 to 2.72 Å.", "Another form of this crystal is 2 meV per atom lower, so this one may be unstable to a distortion that this supercell can't hold."]}, "run_times": {"this_property": ["Our DFT code, r²SCAN DFPT permittivity and Born charges with their ground state (6 atoms, 128 k-points, further k-points of its own for the field's response): 19 s on 4 vCPUs (AMD EPYC).", "Our DFT code, RPA@r²SCAN dielectric matrix at one q-point with its ground state (6 atoms, 9 k-points, 1,071 empty bands, 150 eV screening cutoff): 14 s on 16 vCPUs (AMD EPYC).", "Our DFT code, DD-RSH-CAM single point (6 atoms, 72 k-points): 23 s on 16 vCPUs (AMD EPYC).", "Our DFT code, r²SCAN single point (6 atoms, 72 k-points): 7 s on 4 vCPUs (AMD EPYC).", "Our DFT code, HSE06 single point (6 atoms, 72 k-points): 13 s on 16 vCPUs (AMD EPYC).", "Our DFT code, r²SCAN single point with band energies (6 atoms, 144 k-points, bands at 4 k-points): 7 s on 4 vCPUs (AMD EPYC).", "Our DFT code, r²SCAN DFPT Γ-point phonons, permittivity and Born charges with their ground state (6 atoms, 128 k-points, further k-points of its own for the field's response): 13 s on 16 vCPUs (AMD EPYC).", "pydefect, finite-size charge corrections, 19 runs: 2 s each on 4 vCPUs, summing to 38 s.", "Its runs, timed or not, include those on the perfect crystal, and the semilocal search for the defect's structures."]}}